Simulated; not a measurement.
{"formula": "Ba3Ga2Ge4O14", "space_group": "P321", "property": "orbital make-up of the electronic states", "method": {"name": "r²SCAN, with Löwdin's projections of the states", "program": "our DFT code", "known_error": "In our tests on 61 crystals, our DFT code and VASP agreed within 0.05 eV on a centre and 1 point on a share nine times in ten, but another choice of orbitals often changes a share by 10 to 60% of itself, and typically moves a centre by 0.1 eV, or by 0.3 for an early metal's d and 0.7 for a metal's p."}, "notes": ["Our DFT code projects the states on free atoms' orbitals, made orthogonal by Löwdin's method, and our own script averages over energy, so counts and shares are approximate.", "A shell's centre is the mean energy of the middle 80% of its filled states, over all its element's atoms, and its marks are the means around their 10% and 90% points. Its count includes its share of the bonds, so a formally empty shell has one too.", "What a shell has below the lowest energy that is counted, as in the 2s bands of N, O and F, is left out, so its count can be short.", "Energies are from the valence-band top, and states are counted down to −12 eV, or −17 for Ba 5p, Ga 4s and Ge 4s. A shell may have gaps between its marks, so its centre is a mean and needn't be a level. Weight in a distant band can pull a mark far out, and the centre too.", "The shares of the highest filled and the lowest empty state are means over any states that are degenerate with them. Those within 0.3 eV can differ, since a flatter band nearby can outweigh that state.", "The empty d shell of Ba is projected on for the shares, and not for the counts.", "The d shell of Ba is wide enough to take in part of the neighbours' states, so its weight in the filled states can be too high.", "These states are calculated without spin–orbit coupling, which would split Ba 5p.", "The remaining notes are on the crystal's structure and ground state.", "The gap in r²SCAN is typically 20 to 30% too narrow, by our tests."], "caution": "Some of these results are doubtful; see the notes after them.", "structure": {"cell": {"a": 8.617, "c": 5.009}, "sites": [["Ba", "3e", 0.4278, 0, 0], ["Ga", "2d", "1/3", "2/3", 0.5015], ["Ge", "1a", 0, 0, 0], ["Ge", "3f", 0.7559, 0, 0.5], ["O", "2d", "1/3", "2/3", 0.8537], ["O", "6g", 0.0975, 0.2042, 0.7706], ["O", "6g", 0.1649, 0.7177, 0.3532]], "relaxed_in": "r²SCAN", "starting_structure": "a calculated one from the Open Quantum Materials Database"}, "values": {"filled_shells": {"Ba 5p": {"electrons_per_atom": 5.9, "centre_eV": -10.28, "lower_mark_eV": -10.5, "upper_mark_eV": -8.7}, "Ga 4s": {"electrons_per_atom": 0.5, "centre_eV": -5.75, "lower_mark_eV": -8.1, "upper_mark_eV": -3.1}, "Ga 4p": {"electrons_per_atom": 0.8, "centre_eV": -3.58, "lower_mark_eV": -7.5, "upper_mark_eV": -1.4}, "Ge 4s": {"electrons_per_atom": 0.6, "centre_eV": -7.83, "lower_mark_eV": -9.4, "upper_mark_eV": -5.5}, "Ge 4p": {"electrons_per_atom": 1.0, "centre_eV": -4.66, "lower_mark_eV": -6.6, "upper_mark_eV": -2.9}, "O 2p": {"electrons_per_atom": 5.1, "centre_eV": -2.58, "lower_mark_eV": -6.1, "upper_mark_eV": -0.8}}, "shares_within_0.3_eV_of_the_valence_band_top_percent": {"O 2p": 90, "Ba 5d": 3, "Ga 4p": 1, "the rest": 6}, "shares_within_0.3_eV_of_the_conduction_band_bottom_percent": {"Ge 4s": 22, "O 2p": 16, "Ga 4s": 6, "Ba 5d": 2, "Ga 4p": 1, "the rest": 53}, "shares_of_the_highest_filled_state_percent": {"O 2p": 92, "Ga 4p": 1, "Ba 5d": 1, "the rest": 6}, "shares_of_the_lowest_empty_state_percent": {"Ge 4s": 21, "O 2p": 13, "Ga 4s": 6, "Ba 5d": 2, "Ga 4p": 1, "the rest": 57}}, "ground_state": {"method": "r²SCAN", "program": "our DFT code", "energy_above_hull_meV_per_atom": 14, "magnetic_order": "none"}, "notes_on_the_results": {"notes": ["The highest energy at which Ba 5p holds most of the states is −9.74 eV, and the next band begins 0.20 eV above that.", "The rest of the states lies in shells that aren't named, such as most elements' outer s, or in no orbital, as between the atoms. At the conduction-band bottom it is so large that the named shells are a poor description. Most metals' empty p shells aren't projected on, so their neighbours' counts and shares take in part of that weight."]}, "run_times": {"this_property": ["Our DFT code, r²SCAN single point with density of states, 2 runs (23 atoms, 80 k-points, 704-point k-mesh for the density of states): 53 to 59 s each on 16 vCPUs (AMD EPYC).", "Of these, the runs added for the analysis of the shells (methods run: r²SCAN) used 14 vCPU-minutes.", "Of these, the runs added for the analysis of the band edges (methods run: r²SCAN) used 16 vCPU-minutes.", "A calculation may also rest on runs that weren't added for it."]}}